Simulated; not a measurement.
{"step": "CH4* → CH3* + H*", "face": "MnP-type RhSi(011)", "about": "Part of a network of reactions for the thermal atomic layer deposition of RhSi on itself. The slab was cut from the crystal at rev-vdW-DF2's lattice (a = 5.570, b = 3.107, c = 6.393 Å), and is 7.0 Å thick, with its lowest 50% of atoms held and Si outermost. In rev-vdW-DF2 it had the lowest surface energy of 38 endings of 9 low-index faces that aren't polar, each in its smallest cell, at chemical potentials midway between those of the film's equilibria with its two neighbouring solids. In rev-vdW-DF2's tests of this slab with Cl, CO and an adatom, a finer k-mesh than the energies' moved an energy of adsorption by up to 0.02 eV (1.2%), and more held layers by 0.05 eV (3.8%), where the percentages are of those energies' mean size. The film is taken to be this form of the crystal, though it may grow in another, or be amorphous.", "method": "Plane-wave PAW DFT in our DFT code. rev-vdW-DF2 made the structures and vibrations, from starts that learned potentials proposed, and r²SCAN+rVV10, optB88-vdW and RPBE are single points on those structures. optB88-vdW is close kin to rev-vdW-DF2, so their agreement shows little, and RPBE has no dispersion, so it binds large fragments too weakly. A star marks what is adsorbed. Each fragment is alone in its cell on a clean face, where a film that grows is crowded and rough. Energies are electronic, with no zero-point energy unless they say so. The slab is Rh48Si48, with its lowest 48 atoms held, in a cell of 1.58 nm² by 25 Å, with a dipole correction. Its k-mesh is 2×2 shifted for structures and 2×2 shifted for energies, which are extrapolated from a Gaussian smearing of 0.2 eV. Each energy had a search for lower electronic states. rev-vdW-DF2's also tested for a magnet, and the other methods have spin only where it found one. Wavenumbers are with the slab held still, so by the reduced mass the stretch of a bond to one of its atoms is too low, by up to about half where that atom is much the lighter. Reactants and products are each at their lowest found, and apart, from runs that aren't among those timed here. Free molecules and solids were relaxed in rev-vdW-DF2 too, in cells and meshes of their own, and each method has one cutoff for them and the slab. Atoms count as bonded within 1.22 times the sum of their covalent radii plus 0.1 Å, and hollows of different stacking aren't told apart.", "search": "The learned potential PET-MAD began 18 scans and 40 guesses with the bonds half made, and refined the lowest, which it also tried at 24 other places. Another learned potential climbed from 32 copies of the lowest tops. DFT tried 2 of the lowest paths, and a lower one may exist. Moves between sites and conformers are taken to be faster than the step. One calculator jumped between all these structures, which is the likely cause of any warning on its trajectory's energy.", "known_errors": ["Against 15 barriers of small molecules on Ru, Rh, Ir and NiAl, derived from measurements (three are those of functionals that match molecular beams, one of them RPBE), the mean absolute error was 0.41 eV (46% of the mean size) in rev-vdW-DF2, 0.50 (55%) in r²SCAN+rVV10, 0.35 (39%) in optB88-vdW and 0.16 (18%) in RPBE. On average rev-vdW-DF2 put the 7 from the gas 0.56 eV (77%) too low, the 5 splittings on the surface 0.29 eV (31%) too low and the 3 recombinations 0.28 eV (22%) too high. In rev-vdW-DF2, 29 differences between them of over 0.2 eV (0.87 on average) were 58% off, and 86% had the right sign. So rev-vdW-DF2 missed our pass mark (0.2 eV and 25%, with differences under 50% off and 85% right in sign). RPBE met it. Trends between faces are barely tested. No measured case had a halogen, a precursor or a large ligand, or was on Mo or a silicide.", "A random 162 steps were searched again on PET-MAD alone, about three times as hard and from another seed. In rev-vdW-DF2 its top was over 0.1 eV lower (about 14% of a typical barrier) in 24, and that much higher in 11. Only 10 of the lower ones were converged saddles that lead to the products, and those were at most 0.5 eV lower.", "As a test of the program alone, VASP made r²SCAN+rVV10 single points on the same structures for 1099 steps of smaller fragments without spin. Its barriers differed from our DFT code's by a mean 0.004 eV (0.6% of their mean size), and by at most 0.03."], "outcome": "The top is a saddle that was converged on DFT's forces, with a negative curvature along its mode. DFT relaxations from its two sides gave the structures before and after it. Those could stop at 0.05 eV/Å, so either may be a shelf and no true minimum.", "top_above_the_reactants_eV": {"rev-vdW-DF2": 1.15, "r²SCAN+rVV10": 1.13, "optB88-vdW": 1.26, "RPBE": 1.34, "range": "0.21 eV, 17% of their mean size (0.13 eV without RPBE)"}, "top_above_the_free_molecule_eV": {"rev-vdW-DF2": 1.0, "r²SCAN+rVV10": 0.95, "optB88-vdW": 1.07, "RPBE": 1.43, "range": "0.48 eV, 43% of their mean size (0.12 eV without RPBE)", "signs": "agree"}, "reaction_energy_eV": {"rev-vdW-DF2": -0.31, "r²SCAN+rVV10": -0.44, "optB88-vdW": -0.33, "RPBE": -0.19, "range": "0.25 eV, 79% of their mean size (0.13 eV without RPBE)", "signs": "agree"}, "rates": {"about": "By transition-state theory, at kT/h over the highest in free energy of the top and the two sides, with no tunnelling, diffusion or count of equivalent paths. Where two fragments meet, a constant is per site, and is to be multiplied by both coverages. The adsorbate's atoms vibrate harmonically on a rigid slab, with imaginary modes and those under 50 cm⁻¹ raised to that, which understates the entropy of what is loosely bound.", "°C": [200, 300, 400], "forward": {"rev-vdW-DF2_zero_point_change_to_the_top_eV": -0.12, "rev-vdW-DF2_prefactor_over_the_top_at_300_°C_per_s": "2.4e+10", "log10_rate_constant_per_s": {"rev-vdW-DF2": [-0.5, 1.3, 2.7], "r²SCAN+rVV10": [-0.3, 1.5, 2.8], "optB88-vdW": [-1.7, 0.4, 1.8], "RPBE": [-2.6, -0.3, 1.2], "range": [2.3, 1.8, 1.6], "range_without_RPBE": [1.4, 1.1, 1.0]}}, "backward": {"rev-vdW-DF2_zero_point_change_to_the_top_eV": -0.06, "rev-vdW-DF2_prefactor_over_the_top_at_300_°C_per_s": "5.4e+12", "log10_rate_constant_per_s": {"rev-vdW-DF2": [-2.2, 0.4, 2.3], "r²SCAN+rVV10": [-3.3, -0.5, 1.5], "optB88-vdW": [-3.6, -0.7, 1.3], "RPBE": [-2.9, -0.2, 1.8], "range": [1.4, 1.1, 1.0], "range_without_RPBE": [1.4, 1.1, 1.0]}}, "from_the_gas": {"about": "Of an ideal gas that is trapped at every collision, and then either leaves or takes this step, on 15 sites a nm².", "collisions_per_site_and_s_at_10_Pa": [20000.0, 18000.0, 17000.0], "log10_chance_per_collision": {"rev-vdW-DF2": [-11.8, -10.1, -8.8], "r²SCAN+rVV10": [-11.3, -9.6, -8.4], "optB88-vdW": [-12.5, -10.6, -9.3], "RPBE": [-16.4, -13.8, -12.0], "range": [5.1, 4.2, 3.6], "range_without_RPBE": [1.2, 1.0, 0.9]}}}, "in_rev-vdW-DF2": {"apart": {"CH4*": "no bond to the slab", "CH3*": "C to 1 Si", "H*": "H to 1 Si"}, "along_the_path": {"before": {"eV_against_the_top_on_the_structures_mesh": -1.14, "parting_C1–H4_Å": 1.1, "bonded": "no bond to the slab"}, "top": {"eV_against_the_top_on_the_structures_mesh": 0.0, "parting_C1–H4_Å": 1.44, "bonded": "C to 1 Si; H to 1 Rh and 1 Si"}, "after": {"eV_against_the_top_on_the_structures_mesh": -1.43, "parting_C1–H4_Å": 3.36, "bonded": "C to 1 Si; H to 2 Rh"}}, "at_the_top": {"bonds_to_the_slab_Å": {"C1–Si(s)": [2.15], "H4–Si(s)": [1.72], "H4–Rh(s)": [1.91]}, "own_bonds_Å": {"C1–H2": 1.1, "C1–H3": 1.09, "C1–H5": 1.1}, "bader_charge_e": -0.29, "bader_charges_e": {"C1": -0.45, "H2": 0.06, "H3": 0.06, "H4": -0.02, "H5": 0.06}, "work_function_eV": {"clean": 4.84, "with_it": 4.55}, "d_band_centre_of_the_bonded_atoms_when_clean_eV": -2.07, "largest_move_of_a_slab_atom_Å": 0.11, "wavenumbers_cm-1": "1131i 100 134 168 387 493 801 936 1130 1330 1381 1529 2916 2985 3071", "structure_Å": "C1 0.00 0.00 2.15; H2 -0.27 -0.90 2.73; H3 1.06 0.23 2.27; H4 -0.20 -0.90 1.04; H5 -0.65 0.81 2.52; Si(s) -0.43 0.53 0.11; Rh(s) -0.65 -1.82 -0.57"}}, "notes": ["No barrier was sought between the gas and its adsorbed state."], "run_times": ["a search for a fragment's poses with the learned potential PET-MAD (101 atoms): 117 s on 16 vCPUs (AMD EPYC).", "a search for a step's saddles with the learned potential PET-MAD (101 atoms): 961 s on 16 vCPUs (AMD EPYC).", "rev-vdW-DF2 search for a saddle and its ends in our DFT code, with the learned potential PET-MAD choosing the steps (101 atoms): 1,017 s on 16 vCPUs (AMD EPYC).", "rev-vdW-DF2 relaxation of a slab in our DFT code (96 atoms): 34 s on 16 vCPUs (AMD EPYC).", "rev-vdW-DF2 single point on a slab in our DFT code, with a search for lower electronic states, 3 runs (96 to 101 atoms): 30 to 320 s each on 16 vCPUs (AMD EPYC, Intel Xeon).", "r²SCAN+rVV10 single point on a slab in our DFT code, with a search for lower electronic states, 2 runs (96 to 101 atoms): 129 to 138 s each on 16 vCPUs (AMD EPYC).", "optB88-vdW single point on a slab in our DFT code, with a search for lower electronic states, 2 runs (96 to 101 atoms): 26 to 127 s each on 16 vCPUs (AMD EPYC, Intel Xeon).", "RPBE single point on a slab in our DFT code, with a search for lower electronic states, 2 runs (96 to 101 atoms): 19 to 36 s each on 16 vCPUs (AMD EPYC, Intel Xeon).", "searches for saddles and their ends with a learned potential, and not DFT (101 atoms): 20 s on one shared H100.", "rev-vdW-DF2 force constants of an adsorbate by finite differences in our DFT code (101 atoms): 615 s on 16 vCPUs (AMD EPYC)."]}